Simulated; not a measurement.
{"formula": "Ni3Si", "space_group": "Pm-3m", "property": "relaxed structure and ground state", "method": {"name": "vdW-DF3-opt2", "program": "VASP 6.6.1", "in_general": "The crystal is relaxed with density functional theory in VASP, a plane-wave PAW code, using vdW-DF3-opt2, a nonlocal van der Waals functional, with spin. DFT starts from a learned potential's guess (PET-MAD or PET-OMat) where that lies near the starting structure, and from the starting structure too where the guess goes far. A few collinear magnetic orders are tried wherever a moment survives, and the relaxation keeps the starting symmetry unless such an order lowers it. All this is at 0 K, for perfectly ordered crystals, without zero-point energy, spin–orbit coupling or a Hubbard U. VASP gives the energies, forces and stresses, and our own optimiser moves the atoms and the cell, with the stress corrected for the finite cutoff."}, "structure": {"cell": {"a": 3.487}, "sites": [["Ni", "3c", 0, 0.5, 0.5], ["Si", "1a", 0, 0, 0]], "relaxed_in": "vdW-DF3-opt2", "starting_structure": "a calculated one from the Materials Project", "before_relaxation": {"space_group": "Pm-3m", "cell": {"a": 3.464}, "sites": [["Ni", "3c", 0, 0.5, 0.5], ["Si", "1a", 0, 0, 0]]}}, "values": {"volume_Å3_per_atom": 10.6, "density_g_per_cm3": 8.0, "formation_energy_eV_per_atom": -0.46, "band_gap_eV": 0.0, "magnetic_order": "none"}, "notes_on_the_results": {"notes": ["Relaxed Ni₃Si: space group Pm-3m, 4 atoms in the primitive cell, 10.60 Å³ per atom, 8.00 g/cm³", "Neighbours: Ni has 8 Ni at 2.47 Å and 4 Si at 2.47 Å [cuboctahedron]. Si has 12 Ni at 2.47 Å [cuboctahedron]. The shortest Si–Si distance is 3.49 Å.", "Formation energy: −0.460 eV per atom, from ferromagnetic fcc Ni (space group Fm-3m) and Si (space group Fd-3m).", "Magnetism: no moments. No lower state came from starting with parallel spins.", "Band gap (vdW-DF3-opt2): none, so it is a metal. The density of states at the Fermi level, averaged over about 0.1 eV, is 0.49 per eV per atom."]}, "run_times": {"this_calculation": ["VASP, vdW-DF3-opt2 single point, 4 runs (4 atoms, light settings): from 22 s (9×9×9 k-mesh) to 41 s (9×9×9 k-mesh, spin-polarised) on 16 vCPUs, summing to 1.9 min.", "The learned potential PET-OMat, finite-difference Hessian to precondition DFT's relaxation, 2 runs (4 atoms): 5 s each on 4 vCPUs (AMD EPYC).", "VASP, vdW-DF3-opt2 relaxation, 2 runs (4 atoms, 3 steps): 38 s (500 k-points) and 85 s (2,916 k-points) on 16 vCPUs.", "VASP, vdW-DF3-opt2 single point with band energies (4 atoms, 11×11×11 k-mesh, bands at 118 k-points): 49 s on 16 vCPUs (AMD EPYC).", "Together these used 78 vCPU-minutes."]}}